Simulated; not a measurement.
{"formula": "FePd3", "space_group": "Pm-3m", "property": "relaxed structure and ground state", "method": {"name": "BEEF-vdW", "program": "VASP 6.6.1", "in_general": "The crystal is relaxed with density functional theory in VASP, a plane-wave PAW code, using BEEF-vdW, a nonlocal van der Waals functional that was trained on molecules, solids and surfaces, with spin. DFT starts from a learned potential's guess (PET-MAD or PET-OMat) where that lies near the starting structure, and from the starting structure too where the guess goes far. A few collinear magnetic orders are tried wherever a moment survives, and the relaxation keeps the starting symmetry unless such an order lowers it. All this is at 0 K, for perfectly ordered crystals, without zero-point energy, spin–orbit coupling or a Hubbard U. VASP gives the energies, forces and stresses, and our own optimiser moves the atoms and the cell, with the stress corrected for the finite cutoff."}, "structure": {"cell": {"a": 3.924}, "sites": [["Fe", "1a", 0, 0, 0], ["Pd", "3c", 0, 0.5, 0.5]], "relaxed_in": "BEEF-vdW", "starting_structure": "a calculated one from the Materials Project", "before_relaxation": {"space_group": "Pm-3m", "cell": {"a": 3.865}, "sites": [["Fe", "1a", 0, 0, 0], ["Pd", "3c", 0, 0.5, 0.5]]}}, "values": {"volume_Å3_per_atom": 15.11, "density_g_per_cm3": 10.31, "formation_energy_eV_per_atom": -0.11, "band_gap_eV": 0.0, "magnetic_order": "ferromagnetic", "net_spin_moment_μB_per_formula_unit": 4.3, "largest_atomic_spin_moment_μB": 3.39}, "notes_on_the_results": {"notes": ["Relaxed FePd₃: space group Pm-3m, 4 atoms in the primitive cell, 15.11 Å³ per atom, 10.31 g/cm³", "Neighbours: Fe has 12 Pd at 2.78 Å [cuboctahedron]. Pd has 4 Fe at 2.78 Å and 8 Pd at 2.78 Å [cuboctahedron]. The shortest Fe–Fe distance is 3.92 Å.", "Formation energy: −0.110 eV per atom, from ferromagnetic bcc Fe (space group Im-3m) and fcc Pd (space group Fm-3m, ferromagnetic in BEEF-vdW, unlike the real metal).", "Magnetism: ferromagnetic, with a net moment of 4.30 μB per formula unit (μ₀M = 0.829 T). The moments within atomic spheres, whose radii are about 0.4 of each atom's shortest bond and so grow with it, are Fe 3.39, Pd 0.35 μB.", "This is the lowest state found from seven collinear starts. On the structure relaxed from parallel spins, rougher runs with fewer k-points give the states these energies in meV per Fe, by the share of Fe–Fe pairs that are opposed: parallel, 0; 1/3 at 3.92 Å, +46; 1/6 at 3.92 Å, +65; 2/3 at 3.92 Å, +82; all at 3.92 Å, +125. With each relaxed and with the full k-points, the best other state lies 75 meV per Fe higher. The list leaves out the state without moments, which lies at +1722.", "Band gap (BEEF-vdW): none, so it is a metal. The density of states at the Fermi level, averaged over about 0.1 eV, is 0.62 per eV per atom. Its spin polarisation is 55%, in favour of the minority spin."]}, "run_times": {"this_calculation": ["VASP, BEEF-vdW single point, 12 runs: from 20 s (4 atoms, 500 k-points, light settings) to 15 min (8 atoms, 384 k-points, spin-polarised) on 16 vCPUs, summing to 43 min.", "VASP, BEEF-vdW single point (16 atoms, 128 k-points, spin-polarised, light settings): 6.3 min on 32 vCPUs (AMD EPYC).", "The learned potential PET-OMat, finite-difference Hessian to precondition DFT's relaxation, 3 runs: from 9 s (4 atoms) to 9 s (8 atoms) on 4 vCPUs (AMD EPYC), summing to 27 s.", "VASP, BEEF-vdW relaxation, 4 runs (spin-polarised, 3 steps): from 2.5 min (4 atoms, 500 k-points) to 28 min (8 atoms, 192 k-points) on 16 vCPUs, summing to 43 min.", "VASP, BEEF-vdW single point with band energies (4 atoms, 2,048 k-points, bands at 85 k-points, spin-polarised): 2.9 min on 16 vCPUs (AMD EPYC).", "Together these used 27 vCPU-hours."]}}